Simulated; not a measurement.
{"formula": "Zr4MnN2", "space_group": "Cmcm", "property": "altermagnetism and spin splitting", "method": {"name": "r²SCAN", "program": "dft", "known_error": "Its classing of a given order agreed with a second analysis for all 137 antiferromagnets in our tests, so it is as sure as the calculated order and structure."}, "notes": ["The remaining notes are on the crystal's structure and ground state.", "r²SCAN can give a metal moments that are too large, or that the real one lacks, and can choose the wrong order."], "structure": {"cell": {"a": 3.319, "b": 11.178, "c": 11.697}, "sites": [["Zr", "4a", 0, 0, 0], ["Zr", "4c", 0, 0.4253, 0.25], ["Zr", "8f", 0, 0.2652, 0.6091], ["Mn", "4c", 0, 0.1078, 0.25], ["N", "8f", 0, 0.3659, 0.0586]], "relaxed_in": "r²SCAN", "starting_structure": "a calculated one from the Alexandria database"}, "values": {"is_altermagnet": false, "largest_spin_moment_within_a_sphere_μB": 3.07}, "ground_state": {"method": "r²SCAN", "program": "dft", "energy_above_hull_meV_per_atom": 61, "magnetic_order": "antiferromagnetic"}, "notes_on_the_results": {"notes": ["In the calculated order, spins are parallel out to 5.83 Å, and opposed in all of the Mn–Mn pairs at 6.33 Å and in none at 6.64 Å. The real crystal's pattern can be another.", "It isn't an altermagnet, since an inversion takes one spin's atoms to the other's, which makes the two spins' bands the same at every k-point. None of the orders that were searched is one."]}}